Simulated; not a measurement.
{"formula": "C3H5N5O3Zn", "space_group": "Cc", "property": "band gap", "method": {"name": "HSE06, without phonons or spin–orbit coupling, but for the values that name the coupling", "program": "dft"}, "notes": ["Coordinates of k are in the reciprocal axes of the conventional cell."], "structure": {"cell": {"a": 9.452, "b": 9.374, "c": 7.844, "beta": 113.2}, "sites": [["Zn", "4a", 0.0001, 0.0876, -0.0004], ["C", "4a", 0.0308, 0.3573, 0.8279], ["C", "4a", 0.2758, 0.2197, 0.2597], ["C", "4a", 0.3125, 0.0143, 0.6742], ["O", "4a", 0.1713, 0.3396, 0.89], ["O", "4a", 0.1874, 0.3143, 0.2716], ["O", "4a", 0.2642, 0.1327, 0.6071], ["N", "4a", 0.2169, 0.0934, 0.175], ["N", "4a", 0.3651, 0.4183, 0.6506], ["N", "4a", 0.4309, 0.2451, 0.3338], ["N", "4a", 0.4461, 0.4035, 0.8494], ["N", "4a", 0.4678, 0.0137, 0.2503], ["H", "4a", 0.0417, 0.4348, 0.2476], ["H", "4a", 0.0444, 0.1535, 0.3749], ["H", "4a", 0.2961, 0.3303, 0.6046], ["H", "4a", 0.2962, 0.4936, 0.125], ["H", "4a", 0.3753, 0.347, 0.8951]], "relaxed_in": "r²SCAN+rVV10", "starting_structure": "a measured one from the Crystallography Open Database"}, "values": {"band_gap_eV": 6.24, "gap_type": "indirect", "valence_top_at": "Γ", "conduction_bottom_at": "zone-boundary point k = (0, 1, 0)", "least_direct_gap_eV": 6.29, "least_direct_gap_at": "zone-boundary point k = (0, 1, 0)", "band_gap_with_spin_orbit_eV": 6.24}, "ground_state": {"method": "r²SCAN+rVV10", "program": "dft", "energy_above_hull_meV_per_atom": 60, "band_gap_eV": 5.04, "magnetic_order": "none"}, "notes_on_the_results": {"notes": ["Spin–orbit coupling doesn't change the gap in r²SCAN on this structure, and so is taken not to change HSE06's."], "on_the_method": {"known_error": "In our tests on 19 crystals other than halides to which it gave over 6 eV, HSE06 missed the measured gap, mostly an edge of absorption, by 0.65 eV on average, and was usually too narrow."}}, "run_times": {"this_property": ["HSE06 single point with band energies (34 atoms, 18 k-points, bands at 5 k-points): 30 s on 16 vCPUs (AMD EPYC).", "r²SCAN single point (34 atoms, 36 k-points): 18 s on 4 vCPUs (AMD EPYC).", "r²SCAN single point (34 atoms, 128 k-points): 17 s on 16 vCPUs (AMD EPYC).", "r²SCAN single point with band energies, 2 runs (34 atoms, 36 k-points): 12 s (bands at 37 k-points) and 22 s (bands at 78 k-points) on 16 vCPUs (AMD EPYC).", "r²SCAN+SOC single point with band energies (34 atoms, 36 k-points, with a search for the band edges over many further k-points): 74 s on 16 vCPUs (AMD EPYC).", "Together these used 43 vCPU-minutes.", "Of these, the runs added for a study of the band edges with spin–orbit coupling (methods run: r²SCAN, r²SCAN+SOC) used 35 vCPU-minutes.", "A calculation may also rest on runs that weren't added for it."]}}